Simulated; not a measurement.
{"material": "amorphous Zr₆₀Y₄₀ oxide", "family": "amorphous high-κ oxides", "design": {"base": "Y", "second": "Zr", "second_percent": 60, "third": null, "third_percent": 0, "fourth": null, "fourth_percent": 0, "nitrogen": 0}, "nominal_atomic_percent": {"O": 64.29, "Y": 14.29, "Zr": 21.43}, "method": "One cell of this glass, which learned potentials quenched from the melt and DFT then relaxed. One cell's values scatter about the glass's. Springs kept the hot anions from pairing. So fast a quench leaves more disorder than a real glass has, and the composition may really crystallise or unmix. VASP then calculated the cells in r²SCAN+rVV10 at one k-point, without spin. A cell counts as relaxed if no force is over 0.15 eV/Å. A learned potential proposes how the ions follow a strain or a field, and directions in which it slides are pinned. That can leave one cell's modulus a fifth too high. The moduli are Voigt's averages, an upper bound. Neighbours are counted within 1.32 times the cation's usual distance to its three nearest anions, and their means are over the cations. The mean bond length averages each kind of bond's median. The formation energy is from the elements' crystals and molecules, whose runs had their own cutoff and k-meshes, with no correction. The electrons' responses are plain r²SCAN's. The spectrum is of independent electrons on a finer mesh, with the empty bands raised by HSE06's shift. Tauc's line is fitted where α is 30,000 to 200,000 per cm, and no gap is given where it ends well below the cells' lowest transitions. The index is at 633 nm, from ε∞ in a finite field, with that spectrum's dispersion.", "check_against_measurements": {"summary": "Against measurements on dense films and bulk glasses of oxides and oxynitrides, this method's mean error, and its root-mean-square error in a change, were: density 1% low and 5% (45 cases); Young's modulus 18% low and 21% (29 cases); index 1% high and 3% (34 cases); dielectric constant κ 3% low and 37% (76 cases); Tauc gap 13% low and 23% (31 cases, and 1 with no value). Over amorphous materials of all sorts, they were 1% high and 2% for 50 bond lengths, and 1% high and 13% for 53 coordination numbers. No formation energy or thermal conductivity was compared.", "properties": {"density": {"bar": "met", "least_change_taken_as_resolved": "12%"}, "Young's modulus": {"bar": "missed, with an error in a change of 21% (23% among films), against a bar of 11% and 64% for predicting no change", "least_change_taken_as_resolved": "26%"}, "refractive index": {"bar": "missed, with an error in a change of 4.1% among films, against a bar of 3.5% and 19% for predicting no change", "least_change_taken_as_resolved": "7%"}, "dielectric constant κ": {"bar": "missed, with an error in a change of 37% (45% among films), against a bar of 15% and 90% for predicting no change", "least_change_taken_as_resolved": "57%"}, "Tauc gap": {"bar": "missed, with an error in a change of 23%, against a bar of 9% and 39% for predicting no change", "least_change_taken_as_resolved": "26%"}, "mean bond length": {"bar": "missed, with an error in a change of 2.7% among films, against a bar of 2% and 22% for predicting no change", "least_change_taken_as_resolved": "4%"}, "mean coordination number": {"bar": "missed, with an error in a change of 13% (15% among films), against a bar of 10% and 69% for predicting no change", "least_change_taken_as_resolved": "17%"}}}, "known_limit": "In the comparison with measurements, five of nine films with much La or Zr had a calculated κ of 1.6 to 1.8 times the measured one, though two of LaLuO₃ had a third too little. So a rise in κ that comes from adding either may not be real.", "atoms_in_the_cell": {"O": 63, "Y": 14, "Zr": 21}, "density_g_per_cm3": 5.214, "youngs_modulus_gpa": 114.618, "mean_coordination": 6.286, "mean_bond_length_angstrom": 2.193, "formation_energy_ev_per_atom": -3.723, "static_dielectric_constant": 20.096, "refractive_index": 2.076, "tauc_gap_ev": 5.275, "bulk_modulus_gpa": 115.001, "shear_modulus_gpa": 42.964, "electronic_dielectric_constant": 4.173, "hse06_gap_between_levels_at_gamma_ev": 5.209, "failures": [], "structure_from_the_learned_potential": {"cubic_cell_side_angstrom": 10.995, "positions_angstrom": {"O": [[4.45, 2.331, 7.447], [3.344, 0.466, 9.609], [5.277, 4.56, 2.715], [9.207, 4.564, 0.871], [10.989, 9.188, 2.865], [2.242, 0.216, 2.681], [8.272, 10.134, 0.909], [5.387, 7.146, 3.903], [2.701, 4.579, 5.958], [0.781, 1.529, 9.506], [1.412, 10.503, 7.889], [0.435, 9.971, 10.976], [7.139, 6.696, 1.324], [7.058, 1.722, 6.938], [10.796, 1.108, 1.61], [3.016, 5.792, 8.649], [4.058, 2.485, 4.268], [0.961, 6.357, 10.924], [2.013, 7.653, 6.159], [10.405, 7.922, 7.552], [6.479, 2.959, 9.588], [7.338, 9.289, 3.707], [1.903, 3.985, 3.445], [5.474, 10.467, 6.436], [4.485, 6.198, 6.26], [9.732, 7.338, 0.893], [8.538, 9.487, 6.543], [2.876, 9.672, 0.606], [6.164, 3.91, 5.661], [10.334, 5.226, 3.161], [2.977, 7.704, 2.418], [3.866, 8.987, 8.455], [2.95, 0.859, 6.03], [7.141, 2.384, 1.651], [5.814, 5.091, 8.156], [9.202, 10.13, 9.164], [6.922, 8.588, 8.704], [0.191, 10.138, 5.431], [8.91, 3.14, 3.982], [5.201, 7.732, 10.546], [9.056, 3.396, 6.549], [5.891, 0.125, 9.814], [8.697, 6.912, 9.442], [3.662, 5.131, 0.649], [9.044, 7.017, 4.389], [5.097, 10.816, 3.754], [9.118, 1.803, 10.203], [0.4, 2.006, 4.323], [4.118, 1.779, 0.785], [0.322, 4.747, 9.117], [8.044, 5.735, 6.624], [1.203, 2.694, 7.035], [0.106, 5.268, 5.958], [6.511, 7.764, 6.338], [3.703, 8.933, 4.604], [1.578, 3.281, 0.775], [9.646, 0.906, 7.126], [5.363, 9.69, 1.382], [9.203, 0.289, 3.903], [6.838, 1.546, 4.379], [7.543, 5.223, 3.761], [8.689, 4.215, 9.187], [3.185, 3.221, 9.288]], "Y": [[9.394, 9.089, 4.483], [4.978, 6.618, 1.616], [1.854, 0.815, 0.372], [5.074, 7.246, 8.328], [2.869, 9.609, 6.538], [3.034, 6.689, 4.605], [6.945, 0.056, 2.472], [10.387, 2.803, 8.354], [7.586, 8.268, 10.863], [0.012, 3.311, 2.45], [0.996, 8.23, 1.146], [1.031, 6.33, 7.472], [7.293, 10.761, 8.058], [3.534, 3.403, 2.158]], "Zr": [[6.754, 3.399, 3.442], [8.354, 7.629, 7.532], [2.186, 4.734, 10.411], [5.114, 1.384, 5.667], [9.776, 10.979, 10.945], [9.999, 5.76, 10.372], [7.265, 3.764, 7.631], [5.778, 9.099, 4.885], [6.287, 5.979, 5.323], [8.826, 6.348, 2.426], [2.125, 2.802, 5.12], [4.778, 1.902, 9.951], [0.335, 0.122, 3.456], [2.275, 1.387, 8.075], [10.536, 10.067, 7.404], [3.68, 9.755, 2.61], [3.97, 4.4, 7.48], [8.728, 1.637, 5.381], [9.456, 4.971, 5.087], [7.977, 3.164, 10.913], [4.432, 9.667, 10.329]]}}, "structure_relaxed_by_dft": {"cubic_cell_side_angstrom": 10.99, "positions_angstrom": {"O": [[4.457, 2.34, 7.446], [3.338, 0.464, 9.602], [5.244, 4.59, 2.769], [9.234, 4.548, 0.875], [10.982, 9.183, 2.868], [2.241, 0.23, 2.701], [8.271, 10.131, 0.906], [5.391, 7.162, 3.889], [2.695, 4.579, 5.956], [0.774, 1.523, 9.505], [1.412, 10.494, 7.888], [0.447, 9.964, 10.965], [7.14, 6.669, 1.299], [7.056, 1.725, 6.935], [10.788, 1.104, 1.608], [3.013, 5.793, 8.656], [4.062, 2.488, 4.267], [0.962, 6.346, 10.934], [2.025, 7.639, 6.157], [10.411, 7.926, 7.519], [6.475, 2.952, 9.574], [7.341, 9.285, 3.695], [1.887, 3.977, 3.443], [5.491, 10.458, 6.439], [4.498, 6.178, 6.253], [9.723, 7.338, 0.89], [8.537, 9.493, 6.539], [2.879, 9.683, 0.618], [6.175, 3.911, 5.658], [10.329, 5.236, 3.173], [2.978, 7.699, 2.41], [3.854, 8.974, 8.456], [2.952, 0.858, 6.036], [7.118, 2.403, 1.65], [5.803, 5.084, 8.164], [9.207, 10.112, 9.167], [6.927, 8.587, 8.692], [0.202, 10.151, 5.428], [8.894, 3.141, 3.974], [5.209, 7.731, 10.534], [9.06, 3.394, 6.544], [5.884, 0.121, 9.798], [8.714, 6.915, 9.418], [3.679, 5.116, 0.643], [9.01, 7.017, 4.407], [5.095, 10.819, 3.756], [9.102, 1.794, 10.196], [0.376, 2.009, 4.335], [4.122, 1.775, 0.785], [0.334, 4.741, 9.115], [8.034, 5.723, 6.625], [1.191, 2.695, 7.03], [0.113, 5.257, 5.952], [6.506, 7.766, 6.329], [3.703, 8.929, 4.601], [1.582, 3.266, 0.778], [9.632, 0.905, 7.134], [5.365, 9.679, 1.385], [9.195, 0.287, 3.89], [6.84, 1.536, 4.38], [7.542, 5.217, 3.74], [8.686, 4.222, 9.191], [3.177, 3.21, 9.282]], "Y": [[9.393, 9.091, 4.486], [4.972, 6.624, 1.608], [1.849, 0.817, 0.379], [5.076, 7.238, 8.326], [2.862, 9.6, 6.537], [3.04, 6.67, 4.596], [6.956, 0.064, 2.466], [10.378, 2.798, 8.353], [7.6, 8.264, 10.847], [10.982, 3.314, 2.439], [1.002, 8.226, 1.151], [1.038, 6.32, 7.47], [7.292, 10.763, 8.051], [3.529, 3.4, 2.159]], "Zr": [[6.728, 3.398, 3.456], [8.351, 7.625, 7.514], [2.183, 4.725, 10.407], [5.11, 1.375, 5.665], [9.779, 10.98, 10.949], [9.999, 5.756, 10.371], [7.253, 3.762, 7.624], [5.775, 9.097, 4.873], [6.295, 5.987, 5.299], [8.82, 6.353, 2.429], [2.112, 2.806, 5.119], [4.774, 1.903, 9.938], [0.336, 0.124, 3.474], [2.268, 1.386, 8.071], [10.526, 10.064, 7.425], [3.681, 9.76, 2.609], [3.966, 4.398, 7.484], [8.732, 1.637, 5.376], [9.451, 4.967, 5.088], [7.972, 3.169, 10.908], [4.431, 9.665, 10.325]]}}, "run_times": ["melt and quench on the learned potential PET-MAD-S 1.6 (with VASP's single points, to correct its pressure), 6 runs (98 atoms): 5,860 to 13,284 s each on 4 vCPUs (AMD EPYC).", "r²SCAN+rVV10 relaxation in VASP, 6 runs (98 atoms): 286 to 1,058 s each on 16 vCPUs (AMD EPYC, Intel Xeon).", "r²SCAN response to a field in VASP, 4 runs (98 atoms): 1,063 to 2,286 s each on 16 vCPUs (AMD EPYC, Intel Xeon).", "r²SCAN+rVV10 force constants in VASP, 4 runs (98 atoms): 606 to 839 s each on 16 vCPUs (AMD EPYC, Intel Xeon).", "r²SCAN+rVV10 elastic constants in VASP, 6 runs (98 atoms): 1,017 to 1,591 s each on 16 vCPUs (AMD EPYC).", "HSE06 levels in VASP, 4 runs (98 atoms): 297 to 409 s each on 16 vCPUs (AMD EPYC).", "r²SCAN optical spectrum in VASP, 4 runs (98 atoms): 607 to 1,400 s each on 16 vCPUs (AMD EPYC, Intel Xeon)."]}